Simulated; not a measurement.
{"formula": "BaCuOsO5", "space_group": "C2/c", "property": "Mössbauer parameters", "of": {"nucleus": "189Os"}, "method": {"name": "r²SCAN", "program": "dft", "known_error": "These runs use the DFT code's usual PAW data, as the ground state did."}, "notes": ["The parameters are for atoms at rest. Velocities are for the γ ray of 36.2 keV. They are calculated without the U, on the structure and in the magnetic order that r²SCAN+U gave. The coupling is eQVzz, for the ground level's tabulated quadrupole moment Q of +860 mb (Stone, IAEA, INDC(NDS)-0833, 2021).", "The hyperfine field rests on the calculated magnetic order, leaves out its orbital and dipolar parts, which can be as large, and isn't given as a value. It has hardly been tested at this nucleus, and may be several times off.", "The isomer shift is against a source of ¹⁸⁹Ir, from the density at the nucleus by a straight line that is fitted to the measured shifts of 5 sites. So few sites, none of them in an alloy, make the known error itself unsure, and three of them are complex ions, which we calculated in salts of our own choice. We haven't compared this nucleus's calculated couplings with measured ones.", "Spin–orbit coupling is left out, which can move the gradients at and beside Os. In our tests it moved some heavy elements' by next to nothing, and Bi's in Bi₂Se₃ by over half.", "The gradients are those of the magnetic state, whose order, uneven filling of the orbitals or slight distortion can give a site a gradient or an asymmetry that the structure's symmetry forbids.", "The gradient at Os depends on how its open d shell is filled, which spin–orbit coupling, left out here, can change. In our tests on four salts of Fe with nearly degenerate d orbitals, the splittings were mostly 1.6 to 3 times too large.", "Where the asymmetry is near 1, the signs and Vzz's axis say little.", "The remaining notes are on the crystal's structure and ground state.", "r²SCAN+U can choose the wrong magnetic order, or give one to a crystal that really has none."], "caution": "The crystal's structure or ground state is in some doubt; see the notes after the results.", "structure": {"cell": {"a": 6.621, "b": 9.526, "c": 7.311, "beta": 107.98}, "sites": [["Ba", "4e", 0, 0.3395, 0.25], ["Cu", "4e", 0, 0.6859, 0.25], ["Os", "4a", 0, 0, 0], ["O", "4e", 0, 0.0527, 0.25], ["O", "8f", 0.0888, 0.1815, 0.585], ["O", "8f", 0.2144, 0.4395, 0.9371]], "relaxed_in": "r²SCAN+U (U = 3 eV on Cu)", "starting_structure": "a calculated one from the Alexandria database"}, "values": {"sites": {"Os": {"isomer_shift_mm_per_s": -1.14, "quadrupole_coupling_mm_per_s": -6.62, "Vzz_1e21_V_per_m2": -9.3, "asymmetry": 0.9, "Vzz_axis": "at 47° to its shortest bond (to O)", "contact_hyperfine_field_T": null}}}, "ground_state": {"method": "r²SCAN+U", "program": "dft", "energy_above_hull_meV_per_atom": 51, "magnetic_order": "antiferromagnetic"}, "notes_on_the_results": {"notes": ["At Os the calculation gives a contact hyperfine field of size 28.0 T.", "By Löwdin's projections in the DFT code, Os's d orbitals hold 5.59 electrons, and dxy + dx²−y² − (dxz + dyz)/2 − dz² is +0.02, with z along the axis of Vzz. These counts move charge from anions to cations, so they compare only between sites with like neighbours, and to about 0.03 electron. A positive imbalance makes Vzz more positive, but uneven p orbitals, which aren't counted, often outweigh it.", "The remaining notes are on the crystal's structure and ground state.", "The crystal comes out as a metal with its U, which suits insulators: a U favours moments, and an order of charges or orbitals that would open a gap can be missed.", "Spin–orbit coupling takes the ground state's density of states at the Fermi level from 0.22 to 0.34 per eV per atom."]}, "run_times": {"this_property": ["r²SCAN single point with electric field gradients (32 atoms, 224 k-points, spin-polarised): 3.5 min on 16 vCPUs (Intel Xeon).", "r²SCAN single point with electric field gradients on a coarser k-mesh as a check (32 atoms, 120 k-points, spin-polarised): 55 s on 16 vCPUs (Intel Xeon).", "r²SCAN single point, 2 runs (32 atoms, spin-polarised): 18 s (24 k-points) and 86 s (210 k-points) on 16 vCPUs (Intel Xeon).", "r²SCAN single point (32 atoms, 210 k-points, spin-polarised): 2.6 min on 16 vCPUs (Intel Xeon).", "Together these used 2.3 vCPU-hours."]}}